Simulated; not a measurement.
{"formula": "Nb3Mo5", "space_group": "Im-3m", "property": "optical response and colour of a metal", "method": {"name": "r²SCAN", "program": "dft", "known_error": "In our tests on 21 metals, its reflectance near 633 nm missed the measured one by 4 percentage points in the median, but by 19 to 28 in copper, TiN and AuAl₂, and in an earlier test by 38 in VN."}, "notes": ["The spectrum is that of independent particles, without local fields or spin–orbit coupling. The free electrons' damping isn't calculated, but taken as 0.1 eV. The transitions between bands are smeared by 0.1 eV, and their lifetimes, which would smooth peaks and dips, are left out.", "A reflectance is a flat surface's at normal incidence, and the colour is that of its mirror reflection in daylight. They and ε are means over polarisations. The film is free-standing and has that mean ε, and the sunlight is AM1.5G. The sphere is far smaller than the wavelength, and a value for a range is a mean over photon energy.", "The lowest plasmon is taken as the first energy at which ε₁ rises through zero with an ε₂ under 2, or under 5 if that zero is sharp. The strongest peak of energy loss can lie far higher. Over 8 eV ε₁ often grazes zero, so the plasmon can be many eV wide, and another zero could have counted. Its energy hasn't been tested against measurement."], "structure": {"cell": {"a": 6.4}, "sites": [["Nb", "6b", 0, 0.5, 0.5], ["Mo", "2a", 0, 0, 0], ["Mo", "8c", 0.25, 0.25, 0.25]], "relaxed_in": "r²SCAN", "starting_structure": "a calculated one from the Alexandria database"}, "values": {"unscreened_plasma_energy_of_free_electrons_eV": 7.74, "lowest_plasmon_eV": 11.15, "interband_onset_eV": null, "reflectance_percent": {"450 nm": 59, "550 nm": 58, "633 nm": 59, "650 nm": 60}, "permittivity_at_633_nm": {"ε1": -2.2, "ε2": 25}, "interband_ε2": {"0.5 eV": 30, "0.75 eV": 31, "1 eV": 32, "1.25 eV": 33, "1.5 eV": 32, "2 eV": 25, "3 eV": 19, "5 eV": 21}, "plasmonic_quality_−ε1/ε2_at_633_nm": 0.09, "colour_CIELAB": {"L*": 81, "a*": -1, "b*": 0, "C*": 1}, "sunlight_absorbed_by_an_opaque_piece_percent": 32, "daylight_through_a_10_nm_film_percent": 16, "absorption_of_a_small_sphere_in_water_um2_per_um3": {"400 to 700 nm": 11, "700 to 1350 nm": 3.8}, "mean_interband_ε2_from_800_to_2500_nm": 32}, "ground_state": {"method": "r²SCAN", "program": "dft", "energy_above_hull_meV_per_atom": 10, "magnetic_order": "none"}, "notes_on_the_results": {"notes": ["The mean ε₁ first rises through zero at 3.17 eV, but with an ε₂ of 18 that is too damped to count as a plasmon. The lowest zero that is sharp, or has little loss, is the plasmon at 11.15 eV.", "Up to 8 eV, the mean ε₂ of the transitions between bands has a local peak of 25 at 4.1 eV. It is already over 1 at 0.3 eV, the lowest energy that is looked at, so no onset is given. A clear window, in which it stays under 1 just above the plasmon, is looked for only where the plasmon lies under 5 eV.", "The absorption of a small sphere of it in water has no strong, clear peak between 0.5 and 5 eV, but rises to 24 μm² per μm³ by 5 eV. The sphere's plasmon needs ε₁ near −3.5 and a small ε₂."]}, "run_times": {"this_property": ["r²SCAN single point with independent-particle optics (8 atoms, 8×8×8 k-mesh, 80 empty bands): 2.8 min on 4 vCPUs (AMD EPYC)."]}}